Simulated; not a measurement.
{"material": "amorphous Ge₄₀Te₃₈Se₂₂", "family": "selector and phase-change alloys", "design": {"base": "Ge", "second": "Se", "second_percent": 22, "third": "Te", "third_percent": 38, "fourth": null, "fourth_percent": 0}, "nominal_atomic_percent": {"Ge": 40.0, "Se": 22.0, "Te": 38.0}, "method": "One cell of this glass, which learned potentials quenched from the melt and DFT then relaxed. One cell's values scatter about the glass's. The melts were cooled under a load, which was chosen to bring six trial glasses near their measured densities. So fast a quench leaves more disorder than a real glass has, and the composition may really crystallise or unmix. VASP then calculated the cells in r²SCAN+rVV10 at one k-point, without spin. A cell counts as relaxed if no force is over 0.15 eV/Å. A learned potential proposes how the ions follow a strain or a field, and directions in which it slides are pinned. That can leave one cell's modulus a fifth too high. The moduli are Voigt's averages, an upper bound. Neighbours are counted within 0.4 Å of the sum of their covalent radii but not across four-membered rings, and their means are over the atoms. The mean bond length averages each kind of bond's median. The formation energy is from the elements' crystals and molecules, whose runs had their own cutoff and k-meshes, with no correction. The electrons' responses are plain r²SCAN's. The spectrum is of independent electrons on a finer mesh, with the empty bands raised by HSE06's shift. Tauc's line is fitted where α is 100,000 to 400,000 per cm. The index is at 1550 nm, from that spectrum alone. The index leaves out the defects' absorption, below the Tauc gap or under 0.25 eV in r²SCAN. A nearly gapless cell's index can be a fifth from the others'.", "check_against_measurements": {"summary": "Against measurements on chalcogenide films and glasses, this method's mean error, and its root-mean-square error in a change, were: density 3% low and 4% (32 cases, and 1 with no value); Young's modulus 14% low and 20% (32 cases); index 7% high and 11% (18 cases); dielectric constant κ 4% high and 24% (8 cases, and 2 with no value); Tauc gap 22% low and 29% (27 cases). Over amorphous materials of all sorts, they were 1% high and 2% for 50 bond lengths, and 1% high and 13% for 53 coordination numbers. Between like materials the Tauc gap did no better than predicting no change. There were too few cases to judge dielectric constant κ. No formation energy or thermal conductivity was compared.", "properties": {"density": {"bar": "met", "least_change_taken_as_resolved": "10%"}, "Young's modulus": {"bar": "missed, with an error in a change of 20%, against a bar of 13% and 44% for predicting no change", "least_change_taken_as_resolved": "22%"}, "refractive index": {"bar": "missed, with an error in a change of 11%, against a bar of 3.5% and 22% for predicting no change", "least_change_taken_as_resolved": "13%"}, "mean bond length": {"bar": "missed, with an error in a change of 2.7% among films, against a bar of 2% and 22% for predicting no change", "least_change_taken_as_resolved": "4%"}, "mean coordination number": {"bar": "missed, with an error in a change of 13% (15% among films), against a bar of 10% and 69% for predicting no change", "least_change_taken_as_resolved": "17%"}}, "failed": {"Tauc gap, between like materials": "an error in a change of 29%, against a bar of 9% and 24% for predicting no change"}}, "atoms_in_the_cell": {"Ge": 40, "Se": 22, "Te": 38}, "density_g_per_cm3": 5.078, "youngs_modulus_gpa": 23.489, "mean_coordination": 2.84, "mean_bond_length_angstrom": 2.597, "formation_energy_ev_per_atom": -0.022, "bulk_modulus_gpa": 17.933, "shear_modulus_gpa": 9.163, "failures": [], "structure_from_the_learned_potential": {"cubic_cell_side_angstrom": 14.532, "positions_angstrom": {"Ge": [[3.007, 9.288, 0.647], [13.974, 0.441, 11.4], [7.705, 12.898, 10.012], [8.832, 12.806, 1.732], [5.651, 0.601, 10.784], [0.373, 0.711, 7.562], [5.798, 9.328, 8.129], [9.931, 10.862, 0.487], [3.904, 8.173, 11.259], [12.127, 6.199, 14.172], [6.096, 10.687, 1.463], [9.411, 9.965, 7.57], [0.866, 4.549, 11.147], [8.927, 6.091, 0.934], [0.766, 12.613, 4.933], [12.902, 9.324, 6.513], [12.687, 11.846, 13.294], [6.381, 3.104, 5.473], [5.847, 5.406, 11.669], [3.602, 1.117, 0.855], [4.441, 11.824, 10.526], [8.508, 1.81, 8.61], [0.331, 1.417, 13.549], [5.15, 14.076, 2.04], [13.391, 6.614, 2.636], [11.306, 13.437, 8.406], [12.287, 2.743, 9.335], [11.073, 2.879, 13.426], [1.957, 1.025, 4.191], [14.383, 10.221, 4.692], [11.305, 0.001, 0.509], [7.052, 6.124, 3.74], [14.451, 9.386, 0.858], [2.233, 8.84, 7.139], [11.682, 6.965, 6.956], [3.458, 2.012, 12.027], [7.688, 5.502, 7.65], [8.339, 1.822, 2.703], [14.044, 7.501, 9.827], [9.299, 5.178, 11.398]], "Se": [[7.318, 10.938, 7.089], [11.69, 0.923, 10.988], [10.387, 12.066, 12.865], [9.358, 7.794, 6.611], [4.815, 8.769, 2.086], [13.226, 9.513, 13.368], [1.922, 14.338, 14.24], [10.758, 4.494, 1.017], [10.006, 3.631, 8.784], [1.585, 3.434, 13.343], [0.785, 12.899, 7.346], [1.509, 11.027, 1.438], [3.758, 10.577, 7.641], [4.962, 2.388, 13.911], [8.211, 0.82, 10.777], [5.579, 13.531, 8.827], [0.962, 1.359, 9.811], [4.479, 12.22, 0.646], [13.127, 12.875, 0.822], [5.0, 7.02, 13.159], [6.047, 9.887, 10.472], [7.46, 3.892, 12.498]], "Te": [[6.445, 0.753, 4.408], [6.724, 4.882, 1.356], [2.089, 2.343, 6.439], [3.057, 10.217, 12.755], [11.219, 11.411, 6.237], [2.105, 8.973, 4.53], [0.656, 6.041, 4.539], [9.218, 7.767, 2.861], [9.731, 7.269, 13.279], [12.354, 1.032, 7.054], [11.44, 5.818, 4.336], [8.646, 4.241, 4.973], [12.575, 4.618, 11.911], [1.396, 7.233, 0.876], [14.094, 0.089, 3.803], [7.468, 6.784, 10.106], [10.215, 10.156, 10.061], [2.71, 6.4, 7.89], [12.716, 9.337, 2.819], [13.42, 3.873, 4.91], [6.198, 2.983, 8.119], [13.07, 2.176, 0.741], [14.314, 12.439, 11.356], [4.463, 4.679, 4.851], [11.387, 7.614, 10.11], [7.604, 9.988, 14.053], [6.165, 12.977, 12.31], [3.302, 13.307, 4.328], [14.439, 5.6, 8.157], [2.462, 2.824, 2.42], [0.088, 9.771, 8.537], [9.072, 14.334, 7.088], [7.44, 0.233, 0.578], [5.488, 6.997, 6.632], [0.923, 7.148, 11.966], [3.827, 4.215, 10.464], [7.323, 11.64, 3.527], [10.406, 14.409, 3.158]]}}, "structure_relaxed_by_dft": {"cubic_cell_side_angstrom": 14.587, "positions_angstrom": {"Ge": [[3.021, 9.296, 0.702], [14.052, 0.443, 11.598], [7.332, 12.844, 10.205], [9.048, 12.74, 1.714], [5.459, 0.777, 10.691], [0.216, 0.709, 7.68], [5.91, 9.422, 7.934], [9.995, 10.701, 0.368], [3.979, 8.439, 11.26], [12.046, 6.156, 14.275], [6.184, 10.758, 1.533], [9.522, 10.055, 7.531], [0.718, 4.485, 11.197], [8.87, 6.194, 0.888], [0.705, 12.682, 5.118], [13.015, 9.348, 6.488], [12.798, 11.834, 13.406], [6.422, 2.847, 5.306], [5.848, 5.541, 11.637], [3.71, 1.285, 0.752], [4.13, 11.964, 10.178], [8.476, 1.817, 8.74], [0.395, 1.472, 13.69], [5.446, 14.395, 1.714], [13.721, 6.461, 2.877], [11.273, 13.417, 8.323], [12.236, 2.831, 9.618], [11.085, 2.571, 13.377], [1.996, 0.969, 4.333], [14.454, 10.274, 4.676], [11.365, 14.481, 0.553], [7.488, 6.035, 3.872], [14.48, 9.328, 0.874], [2.516, 9.026, 7.166], [11.814, 7.075, 7.061], [3.392, 2.159, 12.031], [7.769, 5.388, 7.562], [8.362, 1.692, 2.61], [14.138, 7.301, 9.74], [9.267, 5.418, 11.287]], "Se": [[7.523, 11.236, 7.218], [11.709, 0.825, 11.399], [10.502, 12.022, 12.89], [9.413, 7.859, 6.618], [4.927, 8.792, 2.035], [13.293, 9.485, 13.419], [2.023, 14.448, 14.405], [10.612, 4.557, 1.042], [9.933, 3.687, 8.993], [1.523, 3.542, 13.525], [0.54, 12.928, 7.541], [1.458, 10.978, 1.551], [3.954, 10.903, 7.298], [5.03, 2.54, 13.841], [8.039, 0.85, 10.862], [5.419, 13.699, 8.752], [0.881, 1.382, 9.91], [4.439, 12.343, 1.176], [13.162, 12.812, 0.936], [5.169, 7.235, 13.109], [5.904, 10.125, 10.347], [7.509, 4.093, 12.499]], "Te": [[6.449, 0.375, 4.239], [6.567, 5.151, 1.559], [1.996, 2.322, 6.579], [3.093, 10.355, 12.967], [11.327, 11.485, 6.154], [2.142, 9.002, 4.56], [0.771, 6.275, 4.984], [9.196, 7.805, 2.917], [9.77, 7.444, 13.359], [12.257, 1.059, 7.128], [11.604, 5.756, 4.562], [8.821, 3.794, 4.853], [12.463, 4.493, 12.027], [1.426, 7.187, 0.865], [14.178, 0.131, 3.89], [7.293, 6.857, 9.84], [10.46, 10.172, 10.002], [3.435, 6.835, 8.092], [12.794, 9.143, 2.863], [13.648, 3.907, 5.07], [6.154, 2.978, 7.966], [13.037, 2.112, 0.737], [14.484, 12.503, 11.546], [4.477, 4.477, 4.561], [11.504, 7.634, 10.161], [7.526, 10.429, 13.965], [5.523, 13.235, 12.282], [3.238, 13.31, 4.656], [13.989, 5.134, 8.372], [2.559, 2.8, 2.532], [0.213, 9.646, 8.514], [9.065, 14.53, 7.07], [7.659, 0.025, 0.32], [5.699, 6.679, 5.966], [0.87, 7.087, 11.933], [3.827, 4.326, 10.465], [7.538, 11.593, 3.574], [10.462, 14.541, 3.206]]}}, "run_times": ["melt and quench on a learned NEP in LAMMPS, and an anneal on PET-MAD-S 1.6, 6 runs (100 atoms): 749 to 1,441 s each on 4 vCPUs (AMD EPYC, Intel Xeon).", "r²SCAN+rVV10 relaxation in VASP, 6 runs (100 atoms): 537 to 2,071 s each on 16 vCPUs (AMD EPYC, Intel Xeon).", "r²SCAN response to a field in VASP, 4 runs (100 atoms): 2,436 to 3,221 s each on 16 vCPUs (AMD EPYC).", "r²SCAN+rVV10 force constants in VASP, 4 runs (100 atoms): 408 to 771 s each on 16 vCPUs (AMD EPYC, Intel Xeon).", "r²SCAN+rVV10 elastic constants in VASP, 6 runs (100 atoms): 865 to 1,245 s each on 16 vCPUs (AMD EPYC, Intel Xeon).", "HSE06 levels in VASP, 4 runs (100 atoms): 241 to 401 s each on 16 vCPUs (AMD EPYC).", "r²SCAN optical spectrum in VASP, 4 runs (100 atoms): 371 to 661 s each on 16 vCPUs (AMD EPYC, Intel Xeon)."]}